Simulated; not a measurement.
{"formula": "SnTeO4", "space_group": "Pnc2", "property": "Pockels effect", "method": {"name": "r²SCAN perturbation theory for χ⁽²⁾, the Raman tensors, the Born charges and the vibrations at Γ, in a clamped cell at 0 K and at low optical frequency", "program": "The DFT code, with our own scripts for combining those by Veithen, Gonze and Ghosez's formula", "known_error": "In our tests of χ⁽²⁾, from which the electrons' part follows, on 17 crystals with gaps over 1.5 eV in r²SCAN, a main entry was typically 15% from the one measured with infrared light and at worst 3 times it, in NaNO₂, and small entries were far rougher."}, "notes": ["The electrons' response keeps r²SCAN's own gap, which is about 2.3 eV on its k-mesh, though a mesh can miss the band edges. The electrons' part of r doesn't rest on the vibrations, and is given for its own best directions.", "Where a cation has a lone pair, as Pb, Bi and Sn can, r²SCAN can greatly overstate the polar distortion, as it did in PbTiO₃ and Sn₂P₂S₆.", "The values leave out spin–orbit coupling.", "The remaining notes are on the crystal's structure and ground state.", "The gap in r²SCAN is typically 20 to 30% too narrow, by our tests."], "structure": {"cell": {"a": 5.33, "b": 5.251, "c": 5.706}, "sites": [["Sn", "2a", 0, 0, 0], ["Te", "2b", 0.5, 0, 0.3331], ["O", "4c", 0.165, 0.2403, 0.2724], ["O", "4c", 0.3206, 0.6827, 0.5883]], "relaxed_in": "r²SCAN", "starting_structure": "a calculated one from the Alexandria database"}, "values": {"largest_r_pm_per_V": null, "largest_n3r_pm_per_V": null, "largest_n3r_over_the_permittivity_along_the_field_pm_per_V": null, "largest_electrons_part_pm_per_V": 1.07, "refractive_indices_for_light_polarised": {"along a": 2.34, "along b": 2.344, "along c": 2.166}}, "ground_state": {"method": "r²SCAN", "program": "dft", "energy_above_hull_meV_per_atom": 119, "magnetic_order": "none"}, "notes_on_the_results": {"notes": ["No r is given. A vibration at Γ is imaginary, at 99i cm⁻¹, so in r²SCAN the crystal would distort, unless zero-point motion or heat holds it. The ions' response is given only at a minimum. That vibration's kinetic energy is 65% O, 19% Te and 16% Sn. Moving the atoms along the vibration at 99i cm⁻¹ would lower the space group to Pc."]}, "run_times": {"this_property": ["r²SCAN DFPT Raman tensors and χ⁽²⁾ with their ground state (12 atoms, 100 k-points, 5×5×5 k-mesh for the density and further k-points of its own for the field's response): 2.3 min on 16 vCPUs (Intel Xeon).", "r²SCAN DFPT Γ-point phonons, permittivity and Born charges with their ground state (12 atoms, 96 k-points, further k-points of its own for the field's response): 67 s on 16 vCPUs (Intel Xeon).", "Together these used 55 vCPU-minutes."]}}